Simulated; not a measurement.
{"formula": "Sb2Te", "space_group": "P-3m1", "property": "dilute substitutional solute", "of": {"solute": "As"}, "method": {"name": "r²SCAN+rVV10 supercell, relaxed in a fixed cell and corrected for its strain", "program": "dft", "known_error": "In pure non-magnetic metals, plain r²SCAN missed 22 measured heats of solution by 0.13 eV on average and up to 0.5, 32 changes of volume by 0.6 Å³ and up to 3.8, with transition metals' the worst, and 18 bindings with a vacancy by 0.07 eV and up to 0.2, and all three heats at saturation were 0.3 to 0.7 eV too high; no compound was checked."}, "notes": ["One atom of As took the place of one of Te or Sb in a supercell of 63 atoms that repeats every 11.4 Å, and the atoms were relaxed in the fixed cell. Each of five unlike sites was calculated.", "An element's sites are numbered in the order in which the structure lists them.", "The values leave out spin–orbit coupling."], "caution": "Some of these results are doubtful; see the notes after them.", "structure": {"cell": {"a": 4.31, "c": 17.787}, "sites": [["Sb", "2c", 0, 0, 0.3489], ["Sb", "2d", "1/3", "2/3", 0.11], ["Sb", "2d", "1/3", "2/3", 0.4343], ["Te", "1a", 0, 0, 0], ["Te", "2d", "1/3", "2/3", 0.7948]], "relaxed_in": "r²SCAN+rVV10", "starting_structure": "a calculated one from the Materials Project"}, "values": {"replaces": "Te", "site": ["Te", "2d", "1/3", "2/3", 0.7948], "heat_of_solution_from_its_element_eV": -0.08, "chemical_potential_of_the_replaced_atom_for_that_heat_from_its_element_eV": -0.22, "heat_of_solution_at_saturation_eV": -0.06, "change_of_volume_Å3_per_solute_atom": -12.1}, "ground_state": {"method": "r²SCAN+rVV10", "program": "dft", "energy_above_hull_meV_per_atom": 6, "magnetic_order": "none"}, "notes_on_the_results": {"notes": ["Its heat of solution on Te2 is −0.08 eV, counted from grey As (space group R-3m), so dissolving it gives off heat. That is for the growth of the host that favours the solute most, with a chemical potential, counted from the element at 0 K, of −0.22 eV for Te, in equilibrium with elemental Sb and solid Sb₈Te₉. The heat would be 0.10 eV on Te1, 0.12 eV on Sb1, 0.12 eV on Sb3 and 0.42 eV on Sb2, in the growth that favours each. At saturation the heat on Te2 is −0.06 eV, with chemical potentials, counted from the elements at 0 K, of −0.02 eV for As and −0.22 eV for Te, in equilibrium with elemental Sb, solid Sb₈Te₉ and solid SbAs from the Materials Project. With little or no cost even then, it may dissolve far beyond the dilute limit, or form a compound that isn't listed.", "With the As on Te2, relaxing moves the nearest atoms: 6 Sb by 0.03 to 0.25 Å inwards. The As ends 0.03 Å off the site, and as nearest neighbours has 6 Sb at 2.75 to 3.55 Å. By the cell's stress and the host's bulk modulus, each atom of As would shrink the crystal by 12.1 Å³, or 38% of a mean atom's volume. The solute is set against the supercell relaxed without it, which lies 0.02 eV above the undistorted crystal. This state has no moments, and no run started with one on the solute.", "On Te1 the As would change the volume by −12.8 Å³, and has 6 Sb at 2.96 Å. On Sb1 it would change the volume by −7.6 Å³, and has 3 Sb at 2.74 Å. On Sb3 it would change the volume by −8.3 Å³, and has 6 Sb at 2.74 to 3.43 Å. On Sb2 it would change the volume by −7.3 Å³, and has 6 Te at 2.81 to 3.14 Å.", "No site between the atoms was calculated. Each cell was relaxed again after the As had been pushed 0.3 Å off its place, so that no symmetry could hold it. That gained no more than 0.02 eV. A lower form may still have been missed. Zero-point motion and the entropy of vibrations are left out.", "Only the neutral solute was calculated. The host's bands only touch or overlap slightly, so the real crystal may have a gap, and a charged solute may then cost less.", "The remaining notes are on the crystal's structure and ground state.", "The ground state's bands, in r²SCAN+rVV10, touch or overlap only slightly, and that functional can close a real gap."]}, "run_times": {"this_property": ["Choice of a supercell: 4 s on 16 vCPUs (Intel Xeon).", "r²SCAN+rVV10 single point, 3 runs (9 atoms, 168 k-points): 12 to 13 s each on 4 vCPUs (AMD EPYC), summing to 38 s.", "r²SCAN+rVV10 single point, 15 runs (63 atoms): from 35 s to 71 s (both of those: 24 k-points) on 16 vCPUs (AMD EPYC), summing to 14 min.", "r²SCAN+rVV10 relaxation in a fixed cell, 15 runs (63 atoms, 9 k-points): from 29 s (5 steps) to 2.2 min (7 steps) on 16 vCPUs (AMD EPYC), summing to 17 min.", "Together these used 8.2 vCPU-hours.", "Its runs, timed or not, include those on the perfect crystal, but not any shared ones behind its elements' energies and its competing phases."]}}